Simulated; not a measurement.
{"formula": "Tl3PbI5", "space_group": "P2_12_12_1", "property": "refractive index and optical absorption", "method": {"name": "r²SCAN with spin–orbit coupling, by independent particles, with the shift that would give HSE06's gap without the coupling, and without excitons, local fields or phonons", "program": "dft", "known_error": "In our tests it missed 15 measured gaps of compounds of Tl, Pb or Bi by 0.4 eV on average, mostly too low, and eight refractive indices were 4% too high."}, "notes": ["Each transition is smeared by 0.1 eV, which limits how well an onset is placed.", "In our tests on five halides of Tl or Pb, HSE06's gap with the coupling was 0.4 to 1.0 eV narrower than the measured one.", "The remaining notes are on the crystal's structure and ground state.", "Without spin–orbit coupling, the gap in r²SCAN+rVV10 of a halide of Tl or Pb is typically about 10% too narrow.", "With spin–orbit coupling a gap in r²SCAN+rVV10 is usually too narrow, so it needn't be nearer the real one than the gap without."], "caution": "The crystal's structure or ground state is in some doubt; see the notes after the results.", "structure": {"cell": {"a": 8.891, "b": 9.638, "c": 16.125}, "sites": [["Tl", "4a", 0.059, 0.0944, 0.2877], ["Tl", "4a", 0.075, 0.1711, 0.9747], ["Tl", "4a", 0.2182, 0.7026, 0.0554], ["Pb", "4a", 0.0733, 0.5446, 0.7947], ["I", "4a", 0.0862, 0.9979, 0.5235], ["I", "4a", 0.083, 0.8537, 0.8669], ["I", "4a", 0.0955, 0.4432, 0.3912], ["I", "4a", 0.2337, 0.2118, 0.7766], ["I", "4a", 0.2284, 0.3445, 0.1472]], "relaxed_in": "r²SCAN+rVV10", "starting_structure": "a calculated one from the Materials Project"}, "values": {"refractive_index_at_long_wavelengths": 2.65, "electronic_permittivity": 7.0, "refractive_index_at_589_nm": 3.01, "refractive_index_at_589_nm_by_polarisation": {"along a": 2.98, "along b": 3.03, "along c": 3.04}, "birefringence_at_long_wavelengths": 0.031, "birefringence_at_589_nm": 0.064, "abbe_number": null, "onset_of_direct_absorption_at_1_per_μm_eV": 2.52, "onset_above_band_gap_eV": 0.0, "onset_of_direct_absorption_at_10_per_μm_eV": 2.68, "direct_absorption_at_589_nm_per_μm": 0, "efficiency_of_an_ideal_solar_cell_0.5_μm_thick_by_direct_absorption_percent": 12.0}, "ground_state": {"method": "r²SCAN+rVV10", "program": "dft", "energy_above_hull_meV_per_atom": 4, "magnetic_order": "none"}, "notes_on_the_results": {"notes": ["Every transition is moved up by 0.32 eV, which without the coupling would make the least direct gap 3.22 eV, as in HSE06. The coupling narrows r²SCAN's least direct gap by 0.71 eV, to 2.20 eV, which the shift makes 2.52 eV. It narrows r²SCAN's band gap by 0.65 eV, and the same change turns the 3.17 eV in HSE06 into 2.52 eV.", "The polarisations' onsets lie close together: their spread, from where one reaches 1 per μm to where all do, is 0.01 eV.", "Up to 10 eV, the mean ε₂, smoothed by 0.1 eV, has peaks of 10 at 4.1 eV and 3.8 at 8.1 eV.", "The mean index rises by 0.6010 from 656 to 486 nm, for an Abbe number of 3.4, which doesn't count, since the crystal absorbs at or near those wavelengths.", "Sunlight (AM1.5G) offers 6.0 mA/cm² above the band gap of 2.52 eV, of which a film 500 nm thick on a mirror, with no reflection at its front, absorbs 5.9. With only the radiative loss of a perfect absorber with that gap, a film's efficiency would be 12.0%.", "Without the coupling, by the same functional and shift, absorption would reach 1 per μm at 3.24 eV, which is 0.07 eV above its band gap of 3.17 eV; the index at 589 nm would be 2.76; the Abbe number would be 8.7; a film's efficiency would be 2.5%.", "The remaining notes are on the crystal's structure and ground state.", "The ground state's band edges weren't searched for again with spin–orbit coupling, so its gap with that may be too wide."]}, "run_times": {"this_property": ["r²SCAN single point (36 atoms, 8 k-points): 52 s on 4 vCPUs (Intel Xeon).", "r²SCAN single point (36 atoms, 36 k-points): 50 s on 16 vCPUs (Intel Xeon).", "r²SCAN single point with band energies, 3 runs (36 atoms, 8 k-points): from 21 s (bands at 10 k-points) to 65 s (bands at 29 k-points) on 16 vCPUs, summing to 2.5 min.", "HSE06 single point with band energies (36 atoms, 4 k-points, bands at 9 k-points): 6.8 min on 32 vCPUs (Intel Xeon).", "r²SCAN+SOC single point with band energies (36 atoms, 8 k-points, with a search for the band edges over many further k-points): 6.1 min on 16 vCPUs (Intel Xeon).", "r²SCAN+SOC single point with independent-particle optics (36 atoms, 18 k-points, 144-point k-mesh for the optics, 1,012 bands): 34 min on 16 vCPUs (AMD EPYC).", "r²SCAN single point with independent-particle optics, 2 runs (36 atoms, 18 k-points, 506 bands): 94 s (k·p interpolation between the k-points) and 6.3 min (144-point k-mesh for the optics) on 16 vCPUs.", "Together these used 17 vCPU-hours."]}}